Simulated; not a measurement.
{"formula": "ScMgCd2", "space_group": "Fm-3m", "property": "Bader charges", "method": {"name": "r²SCAN, with Bader's analysis of the density", "program": "our DFT code", "known_error": "In our tests on over 100 crystals, our DFT code's and VASP's mean charges of an element differed by 0.01 e in the median, and by about 0.3 e at most, in perchlorates, where our DFT code's match a calculation with all the electrons."}, "notes": ["A Bader charge is not an oxidation state: in a salt it's usually smaller, and in an alloy it also counts how the atoms share the space.", "Our own script averages the atoms' charges, and gives any maximum of the density on a bond between two like atoms of a non-metal or metalloid to those atoms.", "Electrons between the atoms, as in an electride, count as an atom's unless the density has a maximum there."], "values": {"mean_charges_e": {"Sc": 1.4, "Mg": 1.52, "Cd": -1.46}, "mean_basin_volumes_Å3": {"Sc": 13.2, "Mg": 6.8, "Cd": 31.8}}, "structure": {"cell": {"a": 6.941}, "sites": [["Sc", "4a", 0, 0, 0], ["Mg", "4b", 0.5, 0.5, 0.5], ["Cd", "8c", 0.25, 0.25, 0.25]], "relaxed_in": "r²SCAN", "starting_structure": "a calculated one from the Open Quantum Materials Database"}, "ground_state": {"method": "r²SCAN", "program": "our DFT code", "energy_above_hull_meV_per_atom": 0, "magnetic_order": "none"}, "run_times": {"this_property": ["Our DFT code, r²SCAN single point with Bader charges (4 atoms, 14×14×14 k-mesh): 12 s on 4 vCPUs (Intel Xeon)."]}}